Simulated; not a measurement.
{"formula": "HfS3", "space_group": "P2_1/m", "property": "one free layer's structure and bands, and the energy to peel it off the crystal", "method": {"name": "r²SCAN+rVV10, with HSE06 for the gap that is marked so", "program": "dft", "known_error": "In our tests its exfoliation energies lay within the wide scatter of measurements for three crystals and 35% under the one measurement for a fourth, the gaps of 11 monolayers were on average a fifth narrower than tunnelling spectra give on a substrate (which itself narrows them), and the ionisation energies of three dichalcogenides were within 0.15 eV of the usual values on a substrate, so that with the narrow gaps their affinities came out 0.4 to 0.6 eV too large, while wide-gap BN's ionisation energy was 1.5 eV too small. Those tests were all without HSE06."}, "notes": ["X lies along the layer's a, and Y along its b.", "The layer's other figures leave out spin–orbit coupling.", "The shortest contact between the crystal's layers is S–S.", "The layer was relaxed with about 14 Å of vacuum between its images, keeping its symmetry, and wasn't tested for distortions or unstable vibrations. Its cell is converged to about 0.3% by its stress, with any steps made between relaxations in fixed cells.", "The space group and the ground state are the bulk crystal's, as are the sizes of the errors in the later notes, though their warnings about the method hold for the layer too.", "The remaining notes are on the crystal's structure and ground state.", "The gap in r²SCAN+rVV10 is typically 20 to 30% too narrow, by our tests."], "caution": "Some of these results are doubtful; see the notes after them.", "structure": {"free_layer": {"layer_group_in_its_standard_setting": "pmmn", "cell": {"a": 3.596, "b": 5.104, "gamma": 90.0}, "columns": ["element", "x", "y", "height_Å"], "atoms": [["Hf", 0.75, 0.25, -1.38], ["Hf", 0.25, 0.75, 1.38], ["S", 0.25, 0.0462, -2.933], ["S", 0.25, 0.4538, -2.933], ["S", 0.75, 0.75, -0.473], ["S", 0.25, 0.25, 0.473], ["S", 0.75, 0.5462, 2.933], ["S", 0.75, 0.9538, 2.933]], "relaxed_in": "r²SCAN+rVV10"}, "bulk_crystal": {"cell": {"a": 5.104, "b": 3.596, "c": 8.987, "beta": 97.43}, "sites": [["Hf", "2e", 0.2149, 0.25, 0.3453], ["S", "2e", 0.0302, 0.25, 0.8277], ["S", "2e", 0.6233, 0.25, 0.8301], ["S", "2e", 0.7377, 0.25, 0.4466]], "relaxed_in": "r²SCAN+rVV10", "starting_structure": "a calculated one from the Materials Project"}}, "values": {"exfoliation_energy_meV_per_Å2": 20.7, "exfoliation_energy_meV_per_atom": 47, "layer_band_gap_eV": 1.47, "layer_gap_is_direct": null, "layer_least_direct_gap_eV": 1.49, "layer_least_direct_gap_at": "Γ", "layer_band_gap_hse06_eV": 2.0, "layer_band_gap_with_spin_orbit_eV": 1.47, "layer_ionisation_energy_eV": 6.25, "layer_electron_affinity_eV": 4.78, "layer_magnetic_order": "none", "layer_thickness_between_outermost_nuclei_Å": 5.87, "layer_strain_when_freed_percent": 0.0, "layer_spacing_in_the_crystal_Å": 8.91, "shortest_contact_between_layers_Å": 3.63}, "ground_state": {"method": "r²SCAN+rVV10", "program": "dft", "energy_above_hull_meV_per_atom": 0, "magnetic_order": "none"}, "notes_on_the_results": {"notes": ["The layer's gap comes out indirect, with its valence top at a point 0.4 of the way from Γ to Y and its conduction bottom at Γ, but by under 0.1 eV, too little for the method to settle.", "In HSE06, by the DFT code, at the same positions and without spin–orbit coupling, the layer's gap is 2.00 eV, direct or nearly so. The crystal's gap in HSE06 is 1.97 eV.", "In the DFT code's r²SCAN+rVV10, the layer's gap is 1.47 eV with spin–orbit coupling and 1.47 eV without."]}, "run_times": {"this_property": ["r²SCAN+rVV10 single point, 9 runs (8 atoms): from 7 s to 25 s (both of those: 105 k-points) on 4 vCPUs, summing to 2.5 min.", "r²SCAN+rVV10 relaxation in a fixed cell, 3 runs (8 atoms, 35 k-points, cell with vacuum): from 52 s (4 steps) to 69 s (3 steps) on 4 vCPUs, summing to 3.1 min.", "r²SCAN+rVV10 single point with band energies, 2 runs (8 atoms, bands at 55 k-points): 16 s (30 k-points) and 19 s (35 k-points, cell with vacuum) on 16 vCPUs (AMD EPYC).", "r²SCAN+rVV10 single point with band energies, 2 runs (8 atoms, bands at 31 k-points): 28 s (35 k-points, cell with vacuum) and 30 s (30 k-points) on 4 vCPUs (Intel Xeon).", "HSE06 single point with band energies, 2 runs (8 atoms, bands at 4 k-points): 1.8 min (96 k-points) and 3.6 min (50 k-points) on 16 vCPUs (AMD EPYC).", "r²SCAN+rVV10+SOC single point with band energies (8 atoms, 20 k-points, bands at 12 k-points, cell with vacuum): 38 s on 16 vCPUs (AMD EPYC).", "Together these used 2.2 vCPU-hours."]}}